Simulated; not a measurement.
{"molecule": "IrH(chd)", "what": "How (1,3-cyclohexadiene)hydridoiridium ionises, takes up an electron and breaks into ions, in the gas", "formula": "C6H9Ir", "ligands": {"chd": "1,3-cyclohexadiene"}, "about": "Each species is calculated as one molecule in vacuum, in its lowest form found. Molecules are chosen to fill series, and some have never been made.", "series": ["The ions of MH(chd), in the gas", "The ions of Ir(chd)X, in the gas", "The ions of IrHL (L neutral), in the gas", "Ions by the loss of H from MH(chd), in the gas", "Ions by the loss of X from Ir(chd)X, in the gas", "Ions by the loss of H from IrHL (L neutral), in the gas", "Ions by the loss of chd from MH(chd), in the gas", "Ions by the loss of chd from Ir(chd)X, in the gas", "Ions by the loss of L from IrHL (L neutral), in the gas"], "method": {"program": "PySCF 2.15.1, with density fitting. Our own code converges most of its orbitals, by direct minimisation, moves the atoms, and does some of its sums in a faster order.", "structures": "Relaxed in ωB97X-D3(BJ) and def2-TZVP (def2-SVP on C and H past 12 atoms), with core potentials beyond Kr, and with diffuse s and p functions for an anion. Differences of its forces gave the harmonic vibrations. Hirshfeld's charges and spins rest on spherical, spin-restricted Hartree–Fock atoms in their ground configurations, with fractional fillings.", "search": "A neutral's shapes, conformers and spins were searched with the learned potential OrbMol-v2, and then with DFT. Each ion was relaxed in its likely spins, first in def2-SVP, from the neutral's structure, from forms that the potential proposed and, with up to 8 atoms, from stretched and bent ones. It's the lowest form that any start reached, even if its bonds changed. Other isomers weren't searched for, and may lie lower. For IrH(chd)⁻, a low form with other bonds that the search had passed over was then tried in ωB97M-V. Whatever its spin, such a further form is given only if, with the shared terms, it's over 0.05 eV below the first in ωB97M-V, and below it in another functional too.", "energies": "Differences of single points on those structures, with all electrons and scalar relativity (X2C), in x2c-TZVPPall with diffuse s, p and d functions (on H, x2c-TZVPall with a diffuse s). Each electronic state is the lowest found in ωB97X-D3(BJ), and the other methods start from it. Open shells are unrestricted, and so is a singlet where that was found to lower it. The main method is ωB97M-V, whose VV10 term is added after convergence, and B2GP-PLYP is a double hybrid. Each species has the spin that is lowest in ωB97M-V, unless all three other functionals put another lower. PBE0, and r²SCAN more so, tend to spread a hole or an extra electron too widely, which makes such ions too stable. An anion counts only if it holds its electron, in ωB97M-V and at its own structure, since the energy of one that doesn't depends on the basis.", "CCSD(T)": "On BHandHLYP's determinant of the same state, in x2c-QZVPPall with diffuse s to f functions (on H, x2c-TZVPPall with diffuse s and p). The empty orbitals are cut to the natural ones with fillings over about 10⁻⁴, and MP2 adds the rest. The valence is correlated, with the outer core of groups 1 to 12 and the filled d shell of groups 13 and 14. It isn't extrapolated to a complete basis.", "shared_terms": "Every method's value includes the same spin–orbit shift, from two-component X2C with Boettger's screening, in a split-valence basis, with 30% exact and 70% non-collinear Slater exchange, whose spin part is scaled where a transition metal's spin would otherwise change. In tests that scaling itself lowered a state by up to 0.14 eV (2% of an ionisation energy), and which states had it isn't recorded. The shift can also miss much of a degenerate level's lowering, which matters most in small radicals of heavy metals. Adiabatic values and thresholds are for 0 K, with the same unscaled zero-point energies. Vertical ones have none. An affinity is positive where the anion lies below the neutral.", "neutrals_whose_search_was_refined_in_PBE0-D3(BJ)_in_dft": ["IrH(chd)", "Ir(chd)", "chd"]}, "checks_against_measurements": ["On 24 measured vertical ionisation energies of transition metals' compounds (d⁰ and d¹⁰ halides and oxides, metallocenes and two carbonyls), ωB97M-V is off by a mean of 0.22 eV (2.3%), which passes the limit of 5% that was set beforehand, as do its trends. It had no case like this one, so this counts as unchecked.", "On 23 measured adiabatic ionisation energies of transition metals' compounds (small oxides, carbonyls, Cp compounds and three monofluorides), ωB97M-V is off by a mean of 0.22 eV (2.9%), which passes the limit of 5% that was set beforehand, as do its trends. It had no case like this one, so this counts as unchecked.", "On 36 measured adiabatic electron affinities of transition metals' compounds (mostly oxides and carbonyls, with only two halides), ωB97M-V is off by a mean of 0.20 eV (9.8%), which passes the limit of 12% that was set beforehand, as do its trends. It had no case like this one, so this counts as unchecked.", "On 14 measured vertical detachment energies (two thirds of them of metal halides' closed-shell anions), ωB97M-V is off by a mean of 0.13 eV (2.7%), but that is too few to judge. It gave no value for 1 more. Its mean signed error is -2.0%, and its largest is 0.22 eV. Its differences between related molecules are 17% off, and 5 of the 5 that are clearly not zero have the right sign. The other methods' mean errors are PBE0-D3(BJ) 11.1% on 14, r²SCAN-D4 15.0% on 14, B2GP-PLYP-D3(BJ) 5.4% on 14, CCSD(T) 1.2% on 14.", "On 16 measured thresholds of dissociative ionisation (of halomethanes, three hydrides and three carbonyls), ωB97M-V is off by a mean of 0.25 eV (2.1%), which passes the limit of 3% that was set beforehand, as do its trends. It had no case like this one, so this counts as unchecked.", "Vertical affinities and the other thresholds have no check of their own."], "check_of_the_search": "120 of these molecules, of up to 25 atoms, were drawn at random and calculated again from other starts, with twice the search. Of 63 main-group ones, 59 kept their ionisation energies and adiabatic affinity within 0.05 eV (about 0.5% of an ionisation energy), and in 1 a value changed by over 0.2 eV or only one search found the ion. Of 57 with a transition metal, 54 kept their ionisation energies and adiabatic affinity within 0.05 eV (about 0.5% of an ionisation energy), and in none a value changed by over 0.2 eV or only one search found the ion.", "check_in_a_second_code": "Psi4 1.11 repeated ωB97M-V's single points for 56 small molecules drawn at random, from its own first guess and with no search for the electronic state. Of 99 adiabatic ionisation energies and affinities, 88 agree within 0.02 eV (about 0.2% of an ionisation energy, or 1% of an affinity), and 9 differ by over 0.1 eV. In 8 of those Psi4's total energies are the higher, as they would be if it stopped in a higher state. The median difference is 0.3 meV. ", "doubts": ["Some of these results are doubtful; see the notes after them."], "ionisation": {"vertical_ionisation_energy": {"eV": {"ωB97M-V": 7.64, "PBE0-D3(BJ)": 7.6, "r²SCAN-D4": 7.58, "B2GP-PLYP-D3(BJ)": 7.77, "CCSD(T)": 7.82}, "agreement": "They agree on its sign, and span 0.24 eV (3% of ωB97M-V's).", "of_which_eV": {"spin–orbit": -0.17}}, "adiabatic_ionisation_energy": {"eV": {"ωB97M-V": 7.55, "PBE0-D3(BJ)": 7.49, "r²SCAN-D4": 7.48, "B2GP-PLYP-D3(BJ)": 7.6, "CCSD(T)": 7.67}, "agreement": "They agree on its sign, and span 0.19 eV (3% of ωB97M-V's).", "of_which_eV": {"zero-point": 0.03, "spin–orbit": 0.0}}, "the_ion's_relaxation_from_the_neutral's_structure_in_ωB97M-V_eV": -0.29, "the_orbital_that_is_emptied_in_ωB97M-V": {"percent_on": {"Ir 5d": 91, "Ir 6s": 4}, "rms_radius_Å": 1.2, "without_that_electron_it_is_a": "doublet"}}, "attachment": {"vertical_electron_affinity": {"eV": {"ωB97M-V": 0.34, "PBE0-D3(BJ)": 0.33, "r²SCAN-D4": 0.36, "B2GP-PLYP-D3(BJ)": 0.31, "CCSD(T)": 0.33}, "agreement": "They agree on its sign, and span 0.05 eV (15% of ωB97M-V's).", "of_which_eV": {"spin–orbit": 0.01}}, "adiabatic_electron_affinity": {"eV": {"ωB97M-V": 0.61, "PBE0-D3(BJ)": 0.56, "r²SCAN-D4": 0.6, "B2GP-PLYP-D3(BJ)": 0.54, "CCSD(T)": 0.6}, "agreement": "They agree on its sign, and span 0.07 eV (11% of ωB97M-V's).", "of_which_eV": {"zero-point": 0.12, "spin–orbit": 0.0}}, "anion's_vertical_detachment_energy": {"eV": {"ωB97M-V": 0.68, "PBE0-D3(BJ)": 0.65, "r²SCAN-D4": 0.68, "B2GP-PLYP-D3(BJ)": 0.61, "CCSD(T)": 0.64}, "agreement": "They agree on its sign, and span 0.07 eV (10% of ωB97M-V's).", "of_which_eV": {"spin–orbit": -0.02}}, "the_ion's_relaxation_from_the_neutral's_structure_in_ωB97M-V_eV": -0.17, "the_extra_electron's_orbital_in_the_relaxed_anion_in_ωB97M-V": {"percent_on": {"Ir 5d": 51, "C 2p": 35, "beyond the free atoms' filled and partly filled shells": 11}, "rms_radius_Å": 1.9, "without_that_electron_it_is_a": "singlet"}}, "breaking": {"a_threshold_is": "The least energy that an electron has to bring, for two parts at rest in their lowest forms. An ion can appear later than that, since no barrier or rate of breaking is calculated, and attachment happens only at the molecule's resonances, which aren't calculated either. A negative threshold means that the step gives out energy. To break a bond into neutrals or an ion pair, an electron usually has to excite the molecule first, which can take several eV more than the energy given. Only the breaks that are listed were calculated, and another, such as one within a ligand or the loss of H2 or HX, may need less.", "breaks": [{"parts": [{"species": "Ir(chd)", "name": "(1,3-cyclohexadiene)iridium", "spins": {"Ir(chd)": "doublet", "Ir(chd)⁺": "singlet", "Ir(chd)⁻": "triplet"}, "in_ωB97M-V_eV": {"adiabatic ionisation energy": 5.97, "adiabatic electron affinity": 0.69}}, {"species": "H", "name": "hydrogen atom", "spins": {"H": "doublet", "H⁺": "singlet", "H⁻": "singlet"}, "in_ωB97M-V_eV": {"adiabatic ionisation energy": 13.45, "adiabatic electron affinity": 0.76}}], "thresholds": [{"bond dissociation energy at 0 K": "IrH(chd) → Ir(chd) + H", "eV": {"ωB97M-V": 3.81, "PBE0-D3(BJ)": 3.7, "r²SCAN-D4": 3.72, "B2GP-PLYP-D3(BJ)": 3.73, "CCSD(T)": 3.76}, "agreement": "They agree on its sign, and span 0.11 eV (3% of ωB97M-V's).", "of_which_eV": {"zero-point": -0.21, "spin–orbit": -0.05}}, {"dissociative ionisation": "e⁻ + IrH(chd) → Ir(chd)⁺ + H + 2 e⁻", "eV": {"ωB97M-V": 9.79, "PBE0-D3(BJ)": 9.72, "r²SCAN-D4": 9.89, "B2GP-PLYP-D3(BJ)": 9.7, "CCSD(T)": 9.84}, "agreement": "They agree on its sign, and span 0.19 eV (2% of ωB97M-V's).", "of_which_eV": {"zero-point": -0.17, "spin–orbit": 0.04}, "dissociation_energy_of_IrH(chd)⁺_into_these_in_ωB97M-V_eV": 2.24}, {"dissociative ionisation": "e⁻ + IrH(chd) → Ir(chd) + H⁺ + 2 e⁻", "eV": {"ωB97M-V": 17.27, "PBE0-D3(BJ)": 17.34, "r²SCAN-D4": 17.33, "B2GP-PLYP-D3(BJ)": 17.31, "CCSD(T)": 17.36}, "agreement": "They agree on its sign, and span 0.09 eV (1% of ωB97M-V's).", "of_which_eV": {"zero-point": -0.21, "spin–orbit": -0.05}, "dissociation_energy_of_IrH(chd)⁺_into_these_in_ωB97M-V_eV": 9.72}, {"dissociative attachment": "e⁻ + IrH(chd) → Ir(chd)⁻ + H", "eV": {"ωB97M-V": 3.12, "PBE0-D3(BJ)": 3.02, "r²SCAN-D4": 2.99, "B2GP-PLYP-D3(BJ)": 3.08, "CCSD(T)": 3.02}, "agreement": "They agree on its sign, and span 0.13 eV (4% of ωB97M-V's).", "of_which_eV": {"zero-point": -0.28, "spin–orbit": -0.03}, "dissociation_energy_of_IrH(chd)⁻_into_these_in_ωB97M-V_eV": 3.73}, {"dissociative attachment": "e⁻ + IrH(chd) → Ir(chd) + H⁻", "eV": {"ωB97M-V": 3.05, "PBE0-D3(BJ)": 3.12, "r²SCAN-D4": 3.04, "B2GP-PLYP-D3(BJ)": 3.22, "CCSD(T)": 3.03}, "agreement": "They agree on its sign, and span 0.19 eV (6% of ωB97M-V's).", "of_which_eV": {"zero-point": -0.21, "spin–orbit": -0.05}, "dissociation_energy_of_IrH(chd)⁻_into_these_in_ωB97M-V_eV": 3.66}, {"ion pair": "e⁻ + IrH(chd) → Ir(chd)⁺ + H⁻ + e⁻", "eV": {"ωB97M-V": 9.02, "PBE0-D3(BJ)": 9.14, "r²SCAN-D4": 9.21, "B2GP-PLYP-D3(BJ)": 9.2, "CCSD(T)": 9.12}, "agreement": "They agree on its sign, and span 0.19 eV (2% of ωB97M-V's).", "of_which_eV": {"zero-point": -0.17, "spin–orbit": 0.04}}]}, {"parts": [{"species": "IrH", "name": "iridium monohydride", "spins": {"IrH": "triplet", "IrH⁺": "quartet", "IrH⁻": "doublet"}, "in_ωB97M-V_eV": {"adiabatic ionisation energy": 8.81, "adiabatic electron affinity": 1.14}}, {"species": "chd", "name": "1,3-cyclohexadiene", "spins": {"chd": "singlet", "chd⁺": "doublet"}, "in_ωB97M-V_eV": {"adiabatic ionisation energy": 7.93}, "notes": ["No form of chd⁻ was found that holds its electron and lies less than 1 eV above chd, in ωB97X-D3(BJ) and without zero-point energy."]}], "thresholds": [{"bond dissociation energy at 0 K": "IrH(chd) → IrH + chd", "eV": {"ωB97M-V": 2.87, "PBE0-D3(BJ)": 3.1, "r²SCAN-D4": 3.25, "B2GP-PLYP-D3(BJ)": 3.36, "CCSD(T)": 3.16}, "agreement": "They agree on its sign, and span 0.49 eV (17% of ωB97M-V's).", "of_which_eV": {"zero-point": -0.11, "spin–orbit": -0.25}}, {"dissociative ionisation": "e⁻ + IrH(chd) → IrH⁺ + chd + 2 e⁻", "eV": {"ωB97M-V": 11.68, "PBE0-D3(BJ)": 11.92, "r²SCAN-D4": 12.08, "B2GP-PLYP-D3(BJ)": 12.18, "CCSD(T)": 11.89}, "agreement": "They agree on its sign, and span 0.50 eV (4% of ωB97M-V's).", "of_which_eV": {"zero-point": -0.11, "spin–orbit": -0.23}, "dissociation_energy_of_IrH(chd)⁺_into_these_in_ωB97M-V_eV": 4.13}, {"dissociative ionisation": "e⁻ + IrH(chd) → IrH + chd⁺ + 2 e⁻", "eV": {"ωB97M-V": 10.8, "PBE0-D3(BJ)": 10.9, "r²SCAN-D4": 10.96, "B2GP-PLYP-D3(BJ)": 11.36, "CCSD(T)": 11.39}, "agreement": "They agree on its sign, and span 0.59 eV (5% of ωB97M-V's).", "of_which_eV": {"zero-point": -0.14, "spin–orbit": -0.25}, "dissociation_energy_of_IrH(chd)⁺_into_these_in_ωB97M-V_eV": 3.25}, {"dissociative attachment": "e⁻ + IrH(chd) → IrH⁻ + chd", "eV": {"ωB97M-V": 1.73, "PBE0-D3(BJ)": 1.91, "r²SCAN-D4": 1.95, "B2GP-PLYP-D3(BJ)": 2.18, "CCSD(T)": 1.74}, "agreement": "They agree on its sign, and span 0.45 eV (26% of ωB97M-V's).", "of_which_eV": {"zero-point": -0.11, "spin–orbit": -0.14}, "dissociation_energy_of_IrH(chd)⁻_into_these_in_ωB97M-V_eV": 2.34}, {"ion pair": "e⁻ + IrH(chd) → IrH⁻ + chd⁺ + e⁻", "eV": {"ωB97M-V": 9.66, "PBE0-D3(BJ)": 9.71, "r²SCAN-D4": 9.67, "B2GP-PLYP-D3(BJ)": 10.19, "CCSD(T)": 9.97}, "agreement": "They agree on its sign, and span 0.53 eV (5% of ωB97M-V's).", "of_which_eV": {"zero-point": -0.15, "spin–orbit": -0.14}}]}], "notes": ["In ωB97M-V the lowest dissociative ionisation here is e⁻ + IrH(chd) → Ir(chd)⁺ + H + 2 e⁻, at 9.79 eV. It's the lowest in the other methods too.", "In ωB97M-V the lowest dissociative attachment here is e⁻ + IrH(chd) → IrH⁻ + chd, at 1.73 eV. It's the lowest in the other methods too."]}, "structures": [{"species": "IrH(chd)", "spin": "singlet", "in_ωB97X-D3(BJ)": {"parts": [{"part": "Ir", "count": 1, "Hirshfeld_charge_e": 0.11}, {"part": "H", "count": 1, "distances_Å": {"Ir–H": 1.655}, "Hirshfeld_charge_e": -0.14}, {"part": "chd", "count": 1, "distances_Å": {"Ir–C": [2.034, 2.034, 2.169, 2.169]}, "Hirshfeld_charge_e": 0.03}], "angles_degrees": {"H–Ir–chd": [147]}, "zero_point_energy_eV": 3.62, "atoms_Å": "Ir 0.000 0.000 0.000; H -1.026 -0.614 -1.145; C 2.610 -0.920 -0.919; C 2.439 0.488 -1.522; C 1.427 1.272 -0.695; C 1.574 1.284 0.762; C 1.729 0.004 1.310; C 1.710 -1.059 0.303; H 2.323 -1.691 -1.650; H 3.658 -1.121 -0.634; H 3.396 1.039 -1.559; H 2.066 0.423 -2.555; H 1.090 2.214 -1.146; H 1.401 2.165 1.386; H 1.685 -0.175 2.388; H 1.612 -2.081 0.692"}}, {"species": "IrH(chd)⁺", "spin": "doublet", "⟨S²⟩_in_ωB97M-V": 0.76, "spins_relaxed": ["doublet", "quartet"], "starts_relaxed": {"by the learned potential": 28, "by DFT": 4}, "in_ωB97X-D3(BJ)": {"parts": [{"part": "Ir", "count": 1, "Hirshfeld_charge_e": 0.45, "Hirshfeld_spin": 0.78}, {"part": "H", "count": 1, "distances_Å": {"Ir–H": 1.601}, "Hirshfeld_charge_e": -0.01, "Hirshfeld_spin": 0.1}, {"part": "chd", "count": 1, "distances_Å": {"Ir–C": [2.087, 2.087, 2.15, 2.15]}, "Hirshfeld_charge_e": 0.56, "Hirshfeld_spin": 0.12}], "angles_degrees": {"H–Ir–chd": [110]}, "zero_point_energy_eV": 3.65, "atoms_Å": "Ir 0.000 0.000 0.000; H -0.771 -0.637 -1.250; C 1.859 -1.411 -1.810; C 1.691 -0.008 -2.421; C 1.248 0.977 -1.357; C 1.914 0.977 -0.067; C 2.069 -0.312 0.495; C 1.531 -1.378 -0.329; H 1.199 -2.138 -2.303; H 2.888 -1.794 -1.918; H 2.629 0.371 -2.861; H 0.946 -0.017 -3.229; H 0.875 1.945 -1.713; H 2.111 1.889 0.507; H 2.393 -0.459 1.531; H 1.391 -2.350 0.160"}}, {"species": "IrH(chd)⁻", "spin": "doublet", "⟨S²⟩_in_ωB97M-V": 0.76, "spins_relaxed": ["doublet", "quartet"], "starts_relaxed": {"by the learned potential": 24, "by DFT": 4}, "in_ωB97X-D3(BJ)": {"parts": [{"part": "Ir", "count": 1, "Hirshfeld_charge_e": -0.2, "Hirshfeld_spin": 0.8}, {"part": "H", "count": 1, "distances_Å": {"Ir–H": 1.68}, "Hirshfeld_charge_e": -0.2, "Hirshfeld_spin": 0.03}, {"part": "chd", "count": 1, "distances_Å": {"Ir–C": [2.118, 2.13, 2.157, 2.16]}, "Hirshfeld_charge_e": -0.6, "Hirshfeld_spin": 0.18}], "angles_degrees": {"H–Ir–chd": [154]}, "zero_point_energy_eV": 3.5, "atoms_Å": "Ir 0.000 0.000 0.000; H -1.542 0.653 -0.130; C 1.204 0.596 2.616; C 0.522 -0.786 2.790; C 0.380 -1.510 1.453; C 1.484 -1.476 0.523; C 2.119 -0.203 0.364; C 1.551 0.866 1.153; H 0.532 1.398 2.966; H 2.116 0.652 3.245; H 1.100 -1.407 3.506; H -0.484 -0.661 3.226; H -0.183 -2.452 1.506; H 1.732 -2.314 -0.138; H 2.870 -0.040 -0.417; H 1.948 1.873 0.964"}}], "notes_on_the_results": {"doubts": ["ωB97M-V is 0.59 eV from CCSD(T) for e⁻ + IrH(chd) → IrH + chd⁺ + 2 e⁻, so the main value is unsure.", "CCSD(T) is unsure, since its triples move it by 0.70 eV for e⁻ + IrH(chd) → IrH⁺ + chd + 2 e⁻ (and over 0.6 eV for 1 more threshold).", "In the reference determinant of B2GP-PLYP-D3(BJ), IrH⁻ is a mixture of spins (⟨S²⟩ is 1.06, against 0.75 for a pure doublet), which makes B2GP-PLYP-D3(BJ) less sure."]}, "run_times": ["ωB97X-D3(BJ) relaxations of a neutral species, with its vibrations, and its single points in four functionals and with spin–orbit coupling, and its ions at that structure, its Hartree–Fock orbitals and its dipole in small fields, in PySCF, 2 runs (15 to 16 atoms): 690 to 1,302 s each on 8 vCPUs (AMD EPYC).", "CCSD(T) in a quadruple-zeta basis, in PySCF, 12 runs (15 to 16 atoms): 593 to 9,985 s each on 32 vCPUs (AMD EPYC, Intel Xeon).", "search over the ions' shapes, conformers and spins, with the learned potential OrbMol-v2, 3 runs (14 to 16 atoms): 47 to 60 s each on 4 vCPUs (AMD EPYC).", "ωB97X-D3(BJ) relaxations of a cation, with its vibrations, and its single points in four functionals and with spin–orbit coupling, in PySCF, 2 runs (15 to 16 atoms): 518 to 988 s each on 8 vCPUs (AMD EPYC).", "ωB97X-D3(BJ) relaxations of an anion, with its vibrations, and its single points in four functionals and with spin–orbit coupling, in PySCF, 2 runs (15 to 16 atoms): 1,303 to 1,558 s each on 8 vCPUs (AMD EPYC).", "ωB97X-D3(BJ) relaxations of an anion, with a single point in ωB97M-V, in PySCF (16 atoms): 115 s on 8 vCPUs (AMD EPYC).", "ωB97X-D3(BJ) relaxations of a neutral species, with its vibrations, and its single points in four functionals and with spin–orbit coupling, and its ions at that structure, its Hartree–Fock orbitals and its dipole in small fields, in PySCF, 3 runs (1 to 14 atoms): 6 to 356 s each on 4 vCPUs (AMD EPYC).", "CCSD(T) in a quadruple-zeta basis, in PySCF, 6 runs (1 to 2 atoms): 4 to 97 s each on 4 vCPUs (AMD EPYC, Intel Xeon).", "ωB97X-D3(BJ) relaxations of a cation, with its vibrations, and its single points in four functionals and with spin–orbit coupling, in PySCF, 3 runs (1 to 14 atoms): 4 to 268 s each on 4 vCPUs (AMD EPYC).", "ωB97X-D3(BJ) relaxations of an anion, with its vibrations, and its single points in four functionals and with spin–orbit coupling, in PySCF, 2 runs (1 to 2 atoms): 4 to 192 s each on 4 vCPUs (AMD EPYC).", "search over shapes, conformers and spins, with the learned potential OrbMol-v2 (2 atoms): 12 s on 4 vCPUs (AMD EPYC).", "CCSD(T) in a quadruple-zeta basis, in PySCF, 3 runs (14 atoms): 277 to 744 s each on 8 vCPUs (AMD EPYC, Intel Xeon).", "ωB97X-D3(BJ) relaxations of an anion, in PySCF (14 atoms): 157 s on 4 vCPUs (AMD EPYC)."]}